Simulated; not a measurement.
{"formula": "Sc3Te", "space_group": "P4/mmm", "property": "Bader charges", "method": {"name": "r²SCAN, with Bader's analysis of the density", "program": "our DFT code", "known_error": "In our tests on over 100 crystals, our DFT code's and VASP's mean charges of an element differed by 0.01 e in the median, and by about 0.3 e at most, in perchlorates, where our DFT code's match a calculation with all the electrons."}, "notes": ["A Bader charge is not an oxidation state: in a salt it's usually smaller, and in an alloy it also counts how the atoms share the space.", "Our own script averages the atoms' charges, and gives any maximum of the density on a bond between two like atoms of a non-metal or metalloid to those atoms.", "Electrons between the atoms, as in an electride, count as an atom's unless the density has a maximum there.", "The values leave out spin–orbit coupling."], "caution": "Some of these results are doubtful; see the notes after them.", "structure": {"cell": {"a": 3.794, "c": 6.499}, "sites": [["Sc", "1a", 0, 0, 0], ["Sc", "2h", 0.5, 0.5, 0.2559], ["Te", "1b", 0, 0, 0.5]], "relaxed_in": "r²SCAN", "starting_structure": "a calculated one from the Alexandria database"}, "values": {"mean_charges_e": {"Sc": null, "Te": -1.63}, "mean_basin_volumes_Å3": {"Sc": 17.3, "Te": 35.4}, "electrons_outside_the_atoms_per_formula_unit": null}, "ground_state": {"method": "r²SCAN", "program": "our DFT code", "energy_above_hull_meV_per_atom": 113, "magnetic_order": "ferrimagnetic", "kind_of_order_is_decided_in_this_method": false}, "notes_on_the_results": {"notes": ["The density has maxima away from the nuclei, whose 0.81 electrons per formula unit belong to no atom.", "Some are so faint that a small change of the density could remove them. Sc has +0.82 e with them and about +0.54 without, so its charge is not settled.", "The basins leave out 7% of the cell, where the density is under 0.001 electrons per bohr³ or belongs to no atom.", "The remaining notes are on the crystal's structure and ground state.", "Another structure of this formula, one from Alexandria in space group Cmcm, lies 93 meV per atom below the crystal.", "The magnetic order is undecided, since the lowest states are too close to rank with confidence. DFT often gives a metal weak moments that the real one lacks, so this one's may not be real."]}, "run_times": {"this_property": ["Our DFT code, r²SCAN single point with Bader charges (4 atoms, 2,250 k-points, spin-polarised): 2.1 min on 4 vCPUs (Intel Xeon)."]}}